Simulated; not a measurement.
{"formula": "Li8Nb2O9", "space_group": "P-1", "property": "point defect", "of": {"defect": "C on O's site", "site": ["O", "2i", 0.1034, 0.3764, 0.6574]}, "method": {"name": "r²SCAN supercell at one k-point, searched from several starting structures in PBEsol, corrected for its size, and set against HSE06's band edges", "program": "VASP 6.6.1, with our DFT code for the band edges and the permittivity, and pydefect 0.10.1 for the correction", "known_error": "Twenty-four acceptors' levels were 0.26 eV from measured ones on average, and mostly too deep; formation energies were 0.5 eV off for Schottky and Frenkel pairs, nearly all in halides, and a like calculation of neutral oxygen vacancies was 0.8 eV off."}, "notes": ["Charges from +4 to −2 were calculated, in a supercell of 152 atoms whose images lie 8.8 Å apart. There, at one mean-value k-point, away from Γ, VASP relaxed 24 defect structures with PBEsol, and then, with r²SCAN, the best at each charge that the defect held. A relaxation stops, often at its first step in the second functional, once it is predicted to gain under 4 meV more in the first or 8 meV in the second, and that gain is counted. One that runs out of steps may have up to 50 meV left. The size correction (after Kumagai and Oba) uses a static permittivity of 18 to 21 by axis. Of three sites it is on the one that is lowest at a charge of −2, by 0.78 and 1.39 eV in PBEsol. Its other charges were started only there, and on another site its levels may differ. Of the 18 sites that O has, only three were calculated.", "The remaining notes are on the crystal's structure and ground state.", "In a wide-gap oxide of Ti, V, Nb, Ta, Mo or W, the gap in r²SCAN is typically 0 to 15% below the measured edge of absorption, by our tests."], "caution": "Some of these results are doubtful; see the notes after them.", "values": {"stable_charges": null, "transition_levels": null, "formation_energy_with_fermi_level_at_valence_band_top_eV": null, "formation_energy_with_fermi_level_in_mid_gap_eV": null}, "structure": {"cell": {"a": 5.845, "b": 8.763, "c": 15.144, "alpha": 87.15, "beta": 79.16, "gamma": 70.65}, "sites": [["Li", "2i", 0.0216, 0.1257, 0.0429], ["Li", "2i", 0.0672, 0.6216, 0.462], ["Li", "2i", 0.0913, 0.8776, 0.7368], ["Li", "2i", 0.0957, 0.4083, 0.1429], ["Li", "2i", 0.1705, 0.6239, 0.2383], ["Li", "2i", 0.1751, 0.8702, 0.5372], ["Li", "2i", 0.2056, 0.3732, 0.9605], ["Li", "2i", 0.2445, 0.909, 0.3459], ["Li", "2i", 0.2856, 0.6274, 0.0498], ["Li", "2i", 0.2897, 0.3758, 0.7625], ["Li", "2i", 0.3297, 0.1289, 0.4456], ["Li", "2i", 0.3684, 0.8394, 0.1599], ["Li", "2i", 0.416, 0.3789, 0.5235], ["Li", "2i", 0.4395, 0.8771, 0.9781], ["Li", "2i", 0.4496, 0.1246, 0.261], ["Li", "2i", 0.4741, 0.6589, 0.6483], ["Nb", "2i", 0.0065, 0.3735, 0.3498], ["Nb", "2i", 0.1413, 0.1245, 0.8565], ["Nb", "2i", 0.2426, 0.1274, 0.6385], ["Nb", "2i", 0.3924, 0.6237, 0.8553], ["O", "2i", 0.0229, 0.3555, 0.8567], ["O", "2i", 0.0367, 0.1369, 0.5546], ["O", "2i", 0.0422, 0.8739, 0.2523], ["O", "2i", 0.1005, 0.6342, 0.9404], ["O", "2i", 0.1034, 0.3764, 0.6574], ["O", "2i", 0.1302, 0.1431, 0.3436], ["O", "2i", 0.1462, 0.8877, 0.0629], ["O", "2i", 0.193, 0.6235, 0.7494], ["O", "2i", 0.2053, 0.3842, 0.4365], ["O", "2i", 0.2638, 0.8731, 0.8429], ["O", "2i", 0.2775, 0.6142, 0.5593], ["O", "2i", 0.3094, 0.3725, 0.2471], ["O", "2i", 0.3401, 0.113, 0.9437], ["O", "2i", 0.359, 0.8961, 0.643], ["O", "2i", 0.4217, 0.364, 0.0563], ["O", "2i", 0.4238, 0.1251, 0.7506], ["O", "2i", 0.4747, 0.8575, 0.441], ["O", "2i", 0.4882, 0.6059, 0.1558]], "relaxed_in": "r²SCAN", "starting_structure": "a calculated one from the Materials Project"}, "ground_state": {"method": "r²SCAN", "program": "our DFT code", "energy_above_hull_meV_per_atom": 0, "magnetic_order": "none"}, "notes_on_the_results": {"notes": ["The band edges are HSE06's, by our DFT code, 4.9 eV apart. Aligned by the mean electrostatic potential, HSE06's valence-band top lies 0.77 eV below r²SCAN's, and its conduction-band bottom 0.33 eV above r²SCAN's, whose gap is 3.84 eV with the supercell's settings. Unless it is said below, a deep level stays put while those edges move, so its depth changes by that edge's shift.", "The defect's levels aren't settled, since at a charge of +4 a run didn't finish or didn't settle.", "The study goes on without counting those runs of the defect, so none of the numbers below is settled. As the Fermi level rises through the gap, the defect's charge goes from +4 to +1, then −1, then −2. (+4/+1) lies 2.71 eV above the valence-band top and 2.23 eV below the conduction-band bottom. It takes more than one electron at once (negative U), and there the charge +3 lies 0.10 eV higher and +2 lies 0.05 eV higher. (+1/−1) lies 3.08 eV above the valence-band top and 1.86 eV below the conduction-band bottom. It takes more than one electron at once (negative U), and there the charge 0 lies 0.20 eV higher. (−1/−2) lies 3.22 eV above the valence-band top and 1.72 eV below the conduction-band bottom.", "At a charge of −2, it has 2 Nb at 1.98 Å and 4 Li at 2.09 to 2.32 Å, where O had 4 Li at 2.03 to 2.47 Å and 2 Nb at 2.07 Å. At a charge of −1, with one unpaired electron and 55% of the atoms' spin on one C, it has 2 Nb at 2.06 Å and 4 Li at 2.11 to 2.45 Å, where O had 4 Li at 2.03 to 2.47 Å and 2 Nb at 2.07 Å. At a charge of +1, with one unpaired electron and 67% of the atoms' spin on one C and one O, it has 1 O at 1.40 Å, 2 Nb at 2.15 to 2.22 Å and 2 Li at 2.18 Å, where O had 4 Li at 2.03 to 2.47 Å and 2 Nb at 2.07 Å (of which 2 Li are now 2.45 to 2.83 Å away), and lies 0.7 Å off the site, and one O atom has moved 1.1 Å towards the defect's site. At a charge of +4, it has 2 O at 1.31 Å and 1 Li at 2.14 Å, where O had 4 Li at 2.03 to 2.47 Å and 2 Nb at 2.07 Å (of which 3 Li are now 2.33 to 3.38 Å away and 2 Nb are now 2.50 to 2.57 Å away), and lies 1.1 Å off the site, and 2 O atoms have moved 0.9 to 1.0 Å towards the defect's site.", "Formation energy, not settled: 3.09 eV with the Fermi level in mid-gap (−6.78 eV at the valence-band top and 0.85 eV at the conduction-band bottom), under the conditions of growth that favour the defect most, with chemical potentials, counted from the elements at 0 K, of 0.00 eV for C and −4.38 eV for O, in equilibrium with elemental C, solid Nb₆C₅ from the Materials Project and solid Li₂O from the Materials Project. Where the energy is below zero, the defect would form until it had moved the Fermi level.", "At a charge of +1 the defect can capture a hole from the valence-band top, which frees 2.66 eV. Its luminescence isn't settled, since its levels aren't, so these numbers are only for information. The atoms then move, by 2.2 amu^½ Å in mass-weighted distance, and give 1.26 eV to phonons, so the emission peaks at 1.40 eV. Of that relaxation, 0.34 eV is the correction for the cell's size, mostly for the ions' polarisation beyond it. The motion and its forces are only those within the cell. By the forces that set off that motion, the phonons' mean energy is 82 meV, and so the Huang–Rhys factor is 15. That makes the band 0.76 eV wide at half its height in the cold, and 0.79 eV at 300 K. The two states' parabolas cross 0.39 eV up, which is the classical barrier to capture without light. Any error in HSE06's gap passes into these energies. This capture is at the level (+2/+1), 2.66 eV above the valence-band top and 2.28 eV below the conduction-band bottom. That isn't among the levels above, since the state at a charge of +2 misses being stable by 0.05 eV where it comes nearest. In that state, it has 1 O at 1.30 Å, 1 Nb at 2.16 Å and 1 Li at 2.26 Å, where O had 4 Li at 2.03 to 2.47 Å and 2 Nb at 2.07 Å (of which 3 Li are now 2.29 to 2.87 Å away and 1 Nb is now 2.39 Å away), and lies 0.7 Å off the site, and one O atom has moved 1.2 Å towards the defect's site.", "At a charge of +4 at least one starting structure didn't settle, or rearranged the whole cell, and is left out.", "No charge more positive than +4 was calculated, though it may reach one, so a level may be missing, and the formation energy too high. Only the nearest neighbours are listed, so longer bonds may be left out."]}, "run_times": {"this_property": ["Our DFT code, r²SCAN single point (76 atoms, 16 k-points): 25 s on 4 vCPUs (Intel Xeon 6975P-C).", "Our DFT code, HSE06 single point with band energies (76 atoms, 12 k-points, bands at 3 k-points): 5.0 min on 32 vCPUs (Intel Xeon).", "Our DFT code, r²SCAN single point with band energies (76 atoms, 30 k-points, bands at 4 k-points): 11 s on 16 vCPUs (AMD EPYC).", "Our DFT code, r²SCAN DFPT Γ-point phonons, permittivity and Born charges with their ground state (76 atoms, 16 k-points, further k-points of its own for the field's response): 13 s on one H100 GPU.", "pydefect, finite-size charge corrections, 27 runs: 2 to 5 s each on 4 vCPUs, summing to 83 s.", "Its runs, timed or not, include those on the perfect crystal, and any on an element, but not those behind its hull of competing phases."]}}